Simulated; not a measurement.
{"formula": "Ni4GaAl3", "space_group": "P4/mmm", "property": "Bader charges", "method": {"name": "r²SCAN, with Bader's analysis of the density", "program": "our DFT code", "known_error": "In our tests on over 100 crystals, our DFT code's and VASP's mean charges of an element differed by 0.01 e in the median, and by about 0.3 e at most, in perchlorates, where our DFT code's match a calculation with all the electrons."}, "notes": ["Sites are numbered by element in the order of the structure's list, and are given only where an element's atoms differ by 0.05 e or more.", "A Bader charge is not an oxidation state: in a salt it's usually smaller, and in an alloy it also counts how the atoms share the space.", "Our own script averages the atoms' charges, and gives any maximum of the density on a bond between two like atoms of a non-metal or metalloid to those atoms.", "Electrons between the atoms, as in an electride, count as an atom's unless the density has a maximum there."], "values": {"mean_charges_e": {"Ni": -1.48, "Ga": 0.28, "Al": 1.88}, "charges_of_unlike_sites_e": {"Ni1": -1.09, "Ni2": -1.87}, "mean_basin_volumes_Å3": {"Ni": 16.2, "Ga": 11.9, "Al": 5.8}}, "structure": {"cell": {"a": 2.872, "c": 11.423}, "sites": [["Ni", "2g", 0, 0, 0.1255], ["Ni", "2g", 0, 0, 0.3751], ["Ga", "1c", 0.5, 0.5, 0], ["Al", "1d", 0.5, 0.5, 0.5], ["Al", "2h", 0.5, 0.5, 0.2505]], "relaxed_in": "r²SCAN", "starting_structure": "a calculated one from the Alexandria database"}, "ground_state": {"method": "r²SCAN", "program": "our DFT code", "energy_above_hull_meV_per_atom": 8, "magnetic_order": "none"}, "run_times": {"this_property": ["Our DFT code, r²SCAN single point with Bader charges (8 atoms, 864 k-points): 27 s on 4 vCPUs (AMD EPYC)."]}}